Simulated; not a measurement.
{"formula": "TiNb4S8", "space_group": "P6_3/mmc", "property": "relaxed structure and formation energy", "method": {"name": "r²SCAN", "program": "dft", "known_error": "On compounds other than oxides and halides in our tests, it missed measured formation enthalpies by 0.06 eV per atom and volumes by 1.6% on average. Its competing phases and elements may have used any of our builds. Put on one zero, their energies agreed within 0.13 meV per atom in nine of ten, but about one magnetic run in fifty ended in another state."}, "notes": ["A learned potential took the relaxation's first steps, and DFT finished it. No distortion of lower symmetry was looked for, except any that an order of spins or orbitals brings, so the crystal may be unstable against one.", "The hull is built from a list of measured and predicted phases of these elements, in the same method. Most of those were relaxed by a learned potential and then loosely by DFT, which in a few left the potential's cell as it was.", "In our tests the cohesive energies of 22 transition metals missed by 0.4 eV per atom on average, and a compound carries its elements' errors in proportion.", "The states at the Fermi level are averaged over about 0.1 eV.", "A label such as Nb1 counts that element's sites, in the structure's order.", "The formation energy is relative to ω-Ti (lower in r²SCAN than its usual form), bcc Nb and orthorhombic S₈.", "Our list of phases has no other structure of this formula, so none was compared.", "Without a U, r²SCAN can turn an insulating sulfide or selenide with moments into a metal, as r²SCAN did GaV₄S₈ in our tests, though most such metals had no gap in HSE06 either."], "caution": "Some of these results are doubtful; see the notes after them.", "structure": {"cell": {"a": 6.681, "c": 12.318}, "sites": [["Ti", "2a", 0, 0, 0], ["Nb", "2b", 0, 0, 0.25], ["Nb", "6h", 0.4946, 0.9892, 0.25], ["S", "4f", "1/3", "2/3", 0.1214], ["S", "12k", 0.1666, 0.3332, 0.6224]], "relaxed_in": "r²SCAN", "before_relaxation": {"source": "a calculated one from the Materials Project", "space_group": "P6_3/mmc", "cell": {"a": 6.701, "c": 12.302}, "sites": [["Ti", "2a", 0, 0, 0], ["Nb", "2b", 0, 0, 0.25], ["Nb", "6h", 0.4944, 0.9888, 0.25], ["S", "4f", "1/3", "2/3", 0.1203], ["S", "12k", 0.1666, 0.3332, 0.6214]]}}, "values": {"formation_energy_eV_per_atom": -1.426, "energy_above_hull_meV_per_atom": 0, "cohesive_energy_eV_per_atom": 5.58, "band_gap_eV": 0.0, "states_at_fermi_level_per_eV_per_atom": 0.22, "unenhanced_sommerfeld_coefficient_mJ_per_K2_per_mol_of_atoms": 0.53, "density_g_per_cm3": 4.71, "volume_Å3_per_atom": 18.31, "magnetic_order": "ferromagnetic", "kind_of_order_is_decided_in_this_method": true, "net_moment_μB_per_formula_unit": 0.18, "dimensions_of_bonding": 3, "is_polar": false, "nearest_neighbours_Å": {"Nb–S": 2.45, "Ti–S": 2.45}, "neighbours": {"Ti": "6 S at 2.45 Å and 2 Nb at 3.08 Å [TiS₆ octahedron, angles 86 to 94°]", "Nb1": "6 S at 2.49 Å, 2 Ti at 3.08 Å and 6 Nb at 3.34 Å [NbS₆ trigonal prism]", "Nb2": "6 S (2 at 2.45 and 4 at 2.51 Å) and 6 Nb (2 at 3.23, 2 at 3.34 and 2 at 3.45 Å) [NbS₆ trigonal prism]", "S1": "3 Nb at 2.45 Å", "S2": "1 Ti at 2.45 Å and 3 Nb (1 at 2.49 and 2 at 2.51 Å)"}, "lowest_mixture_of_other_formulas": [{"formula": "TiNb3S6", "space_group": "P6_322", "share_of_atoms": 0.734, "formation_energy_eV_per_atom": -1.464, "structure_is_from": "the Materials Project"}, {"formula": "Nb25S48", "space_group": "Cm", "share_of_atoms": 0.255, "formation_energy_eV_per_atom": -1.236, "structure_is_from": "the Materials Project"}, {"formula": "TiS2", "space_group": "P-3m1", "share_of_atoms": 0.011, "formation_energy_eV_per_atom": -1.498, "structure_is_from": "the Materials Project"}], "energy_above_that_mixture_meV_per_atom": -20}, "notes_on_the_results": {"notes": ["Through its 6 S, Ti shares faces with 2 Nb, and corners with 12 Nb. Through its 6 S, Nb1 shares faces with 2 Ti, and edges with 6 Nb. Through its 6 S, Nb2 shares edges with 6 Nb, and corners with 4 Ti.", "The relaxed crystal is itself among the listed phases, one from the Materials Project, and the Materials Project or the COD lists a sample in its space group.", "DFT often gives a metal weak moments that the real one lacks, so this one's may not be real."]}, "run_times": {"relaxation_and_ground_state": ["The learned potential PET-MAD, first guess at the structure, which DFT may not use (26 atoms): 12 s on 4 vCPUs (AMD EPYC).", "r²SCAN single point, 2 runs (26 atoms): 18 s (144 k-points, light settings) and 21 s (32 k-points, spin-polarised) on 4 vCPUs (AMD EPYC).", "r²SCAN single point, 7 runs: from 13 s (26 atoms, 256 k-points) to 2.0 min (52 atoms, 128 k-points, spin-polarised) on 16 vCPUs (AMD EPYC), summing to 6.0 min.", "r²SCAN relaxation, 2 runs (spin-polarised, 5 steps): 63 s (26 atoms, 108 k-points) and 80 s (52 atoms, 54 k-points) on 16 vCPUs.", "r²SCAN single point, 4 runs (spin-polarised): from 13 s (26 atoms, 144 k-points, light settings) to 13 min (52 atoms, 128 k-points) on 16 vCPUs (AMD EPYC), summing to 18 min.", "r²SCAN single point with band energies (52 atoms, 128 k-points, bands at 68 k-points, spin-polarised): 3.4 min on 16 vCPUs (AMD EPYC).", "Together these used 7.9 vCPU-hours."]}}